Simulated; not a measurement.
{"step": "Si3H8* → SiH3SiHSiH3* + H*", "covered_by": "Cl*, 10 in the cell, or 6.3 a nm²", "face": "PtSi(011)", "about": "Part of a network of reactions for the thermal atomic layer deposition of PtSi on itself. The slab was cut from the crystal at rev-vdW-DF2's lattice (a = 5.657, b = 3.626, c = 5.967 Å), and is 8.2 Å thick, with its lowest 50% of atoms held and Si outermost. In rev-vdW-DF2 it had the lowest surface energy of 37 endings of 9 low-index faces that aren't polar, each in its smallest cell, at chemical potentials midway between those of the film's equilibria with its two neighbouring solids. In rev-vdW-DF2's tests of this slab with Cl, CO and an adatom, a finer k-mesh than the energies' moved an energy of adsorption by up to 0.02 eV (1.4%), and more held layers by 0.11 eV (9.7%), where the percentages are of those energies' mean size.", "method": "Plane-wave PAW DFT in our DFT code. rev-vdW-DF2 made the structures and vibrations, from starts that learned potentials proposed, and r²SCAN+rVV10, optB88-vdW and RPBE are single points on those structures. optB88-vdW is close kin to rev-vdW-DF2, so their agreement shows little. RPBE has no dispersion, so it binds large fragments too weakly, to the slab and to each other. A star marks what is adsorbed. Energies are electronic, with no zero-point energy unless they say so. PET-MAD ran with D3 dispersion. The slab is Pt48Si48, with its lowest 48 atoms held, in a cell of 1.58 nm² by 27.5 Å, with a dipole correction. Its k-mesh is 2×2 shifted for structures and 2×2 shifted for energies, which are extrapolated from a Gaussian smearing of 0.2 eV. Each energy had a search for lower electronic states. rev-vdW-DF2's also tested for a magnet, and the other methods have spin only where it found one. In a bond or a structure the slab's atoms are marked (s) and the layer's (l), and z is from the slab's highest atom under the layer alone. Atoms count as bonded within 1.22 times the sum of their covalent radii plus 0.1 Å, and hollows of different stacking aren't told apart. Wavenumbers are with the slab held still, so by the reduced mass the stretch of a bond to one of its atoms is too low, by up to about half where that atom is much the lighter. The layer is held still too, so the stretch of a heavy atom's bond to one of its light atoms can be several times too low. The layer's copies are spectators, and whatever the equation names is added to them. Every structure has that same count, which stay whole on the slab but are arranged anew, and its energy is taken against the layer alone, as its own search arranged it, which needn't be the lowest way. What is added can squeeze the spectators into the rest of a small cell, which can cost more than on a wide face at this coverage. Only a metal atom that is added, bare or in a complex, may bond to spectators, and not if one of its ligands is their like. Any other bond to one counts as another species, and so as another step. Whether such a layer would form, or last at a process's temperature, isn't tested here. Each reactant and product is at its lowest found, in a cell of its own with the whole layer. But Si3H8* was sought by landing the free molecule, so a lower form may lie behind a barrier. A path may pass through such a form, and the values still count from the given one.", "the_layer_alone_in_rev-vdW-DF2": {"copies_by_their_bonds": {"Cl to 1 Si": 8, "Cl to 1 Pt and 1 Si": 2}}, "search": "The learned potential PET-MAD began 18 scans and 40 guesses with the bonds half made, tried tops in 112 further arrangements of the spectators, and refined the lowest. DFT tried 2 of its lowest paths, and a lower one may exist. Moves between sites, of the spectators too, are taken to be faster than the step.", "known_errors": ["Against 15 barriers of small molecules on Ru, Rh, Ir and NiAl, derived from measurements (three are those of functionals that match molecular beams, one of them RPBE), the mean absolute error was 0.41 eV (46% of the mean size) in rev-vdW-DF2, 0.50 (55%) in r²SCAN+rVV10, 0.35 (39%) in optB88-vdW and 0.16 (18%) in RPBE. On average rev-vdW-DF2 put the 7 from the gas 0.56 eV (77%) too low, the 5 splittings on the surface 0.29 eV (31%) too low and the 3 recombinations 0.28 eV (22%) too high. In rev-vdW-DF2, 29 differences between them of over 0.2 eV (0.87 on average) were 58% off, and 86% had the right sign. So rev-vdW-DF2 missed our pass mark (0.2 eV and 25%, with differences under 50% off and 85% right in sign). RPBE met it. Trends between faces are barely tested. No measured case had a halogen, a precursor or a large ligand, or was on Mo or a silicide.", "That check is of clean faces. Among spectators only two values were checked, water's binding among O on Ru and CO's barrier to burning among O on Rh (with 0.44 of a layer, against the measured 0.5), and the mean absolute error was 0.18 eV (20% of the mean size) in rev-vdW-DF2, 0.33 (37%) in r²SCAN+rVV10, 0.18 (21%) in optB88-vdW and 0.27 (30%) in RPBE. These are too few for a pass.", "A lower arrangement may exist. A fragment that is no step's reactant has seldom had such a start.", "Of 161 random states and tops on covered faces, a search twice as long from another seed found one lower by over 0.1 eV for 29 (18%), by 1.12 eV at most, and only a higher one for 25. It found one for 1 of the 2 that had none.", "In 14 random cases with no spin in the narrower cells, VASP's r²SCAN+rVV10 gave the saddles' heights over their two ends within 0.008 eV of this program's on average (1.0% of their mean size), and 0.04 eV at worst."], "outcome": "The top is a saddle that was converged on DFT's forces, with a negative curvature along its mode. DFT relaxations from its two sides gave the structures before and after it. Those could stop at 0.05 eV/Å, so either may be a shelf and no true minimum.", "top_above_the_reactants_eV": {"covered": {"rev-vdW-DF2": 0.76, "r²SCAN+rVV10": 0.76, "optB88-vdW": 0.87, "RPBE": 1.76, "range": "1.00 eV, 96% of their mean size (0.11 eV without RPBE)"}, "clean": {"rev-vdW-DF2": 0.15, "r²SCAN+rVV10": 0.09, "optB88-vdW": 0.21, "RPBE": 0.19}}, "top_above_the_free_molecule_eV": {"covered": {"rev-vdW-DF2": 0.39, "r²SCAN+rVV10": 0.4, "optB88-vdW": 0.35, "RPBE": 2.08, "range": "1.73 eV, 215% of their mean size (0.05 eV without RPBE)", "signs": "agree"}, "clean": {"rev-vdW-DF2": -0.33, "r²SCAN+rVV10": -0.43, "optB88-vdW": -0.38, "RPBE": 0.48}}, "top_above_the_products_eV": {"covered": {"rev-vdW-DF2": 0.6, "r²SCAN+rVV10": 0.66, "optB88-vdW": 0.6, "RPBE": 0.55, "range": "0.11 eV, 18% of their mean size (0.06 eV without RPBE)"}, "clean": {"rev-vdW-DF2": 1.62, "r²SCAN+rVV10": 1.86, "optB88-vdW": 1.64, "RPBE": 1.63}}, "reaction_energy_eV": {"covered": {"rev-vdW-DF2": 0.16, "r²SCAN+rVV10": 0.1, "optB88-vdW": 0.27, "RPBE": 1.21, "range": "1.11 eV, 255% of their mean size (0.17 eV without RPBE)", "signs": "agree"}, "clean": {"rev-vdW-DF2": -1.47, "r²SCAN+rVV10": -1.77, "optB88-vdW": -1.42, "RPBE": -1.44}}, "rise_of_the_top_from_the_clean_face_eV": {"rev-vdW-DF2": 0.72, "r²SCAN+rVV10": 0.82, "optB88-vdW": 0.72, "RPBE": 1.6, "range": "0.88 eV, 91% of their mean size (0.10 eV without RPBE)", "signs": "agree"}, "rates": {"about": "By transition-state theory, at kT/h over the highest in free energy of the top and the two sides, with no tunnelling, diffusion or count of equivalent paths. Where two fragments meet, a constant is per site, and is to be multiplied by both coverages. The adsorbate's atoms vibrate harmonically on a rigid slab, with imaginary modes and those under 50 cm⁻¹ raised to that, which understates the entropy of what is loosely bound. They leave out the layer's own vibrations and the entropy of its arrangements.", "°C": [200, 300, 400], "forward": {"rev-vdW-DF2_zero_point_change_to_the_top_eV": -0.02, "rev-vdW-DF2_prefactor_over_the_top_at_300_°C_per_s": "3.2e+10", "log10_rate_constant_per_s": {"rev-vdW-DF2": [2.7, 4.0, 5.0], "r²SCAN+rVV10": [2.6, 3.9, 4.9], "optB88-vdW": [1.5, 3.0, 4.1], "RPBE": [-8.0, -4.8, -2.5], "range": [10.7, 8.8, 7.5], "range_without_RPBE": [1.2, 1.0, 0.9]}}, "backward": {"rev-vdW-DF2_zero_point_change_to_the_top_eV": -0.04, "rev-vdW-DF2_prefactor_over_the_top_at_300_°C_per_s": "5.2e+12", "log10_rate_constant_per_s": {"rev-vdW-DF2": [6.8, 7.8, 8.6], "r²SCAN+rVV10": [6.1, 7.3, 8.1], "optB88-vdW": [6.7, 7.8, 8.6], "RPBE": [7.2, 8.2, 8.9], "range": [1.1, 0.9, 0.8], "range_without_RPBE": [0.7, 0.5, 0.5]}}, "from_the_gas": {"about": "Of an ideal gas that is trapped at every collision, and then either leaves or takes this step, on 15 sites a nm². It assumes a free way to where the path begins, which may be a ready hole in the layer, so the real chance may be orders of magnitude lower.", "collisions_per_site_and_s_at_10_Pa": [8400.0, 7600.0, 7000.0], "log10_chance_per_collision_if_the_way_in_is_free": {"rev-vdW-DF2": [-10.5, -9.7, -9.0], "r²SCAN+rVV10": [-10.6, -9.7, -9.1], "optB88-vdW": [-10.1, -9.3, -8.7], "RPBE": [-28.6, -24.6, -21.7], "range": [18.5, 15.3, 13.0], "range_without_RPBE": [0.5, 0.4, 0.4]}}}, "in_rev-vdW-DF2": {"apart": {"Si3H8*": "it lies clear of the slab", "H*": "H to 1 Pt", "SiH3SiHSiH3*": "Si to 1 Pt"}, "along_the_path": {"before": {"eV_against_the_top_on_the_structures_mesh": -0.73, "parting_Si5–H6_Å": 1.5, "bonded": "it lies clear of the slab"}, "top": {"eV_against_the_top_on_the_structures_mesh": 0.0, "parting_Si5–H6_Å": 1.97, "bonded": "Si to 1 Pt; H to 1 Pt"}, "after": {"eV_against_the_top_on_the_structures_mesh": -0.08, "parting_Si5–H6_Å": 2.48, "bonded": "Si to 1 Pt; H to 2 Pt"}}, "at_the_top": {"bonds_to_the_slab_Å": {"Si5–Pt(s)": [2.61], "H6–Pt(s)": [1.68]}, "own_bonds_Å": {"Si1–H2": 1.49, "Si1–H3": 1.49, "Si1–H4": 1.49, "Si1–Si5": 2.38, "Si5–H7": 1.5, "Si5–Si8": 2.36, "Si8–H9": 1.49, "Si8–H10": 1.49, "Si8–H11": 1.49}, "bader_charge_e": 0.34, "bader_charges_e": {"Si1": 2.04, "Si5": 0.8, "Si8": 2.05}, "work_function_eV": {"the_layer_alone": 5.53, "with_it": 5.38}, "wavenumbers_cm-1": "313i 81 85 106 119 137 184 216 278 297 393 428 487 502 515 530 556 684 702 827 849 905 911 928 938 1613 2132 2141 2146 2154 2163 2179 2206", "to_the_nearest_spectators_Å": ["H3–Cl(l) 2.80", "H7–Cl(l) 3.01", "Si1–Cl(l) 3.10"], "structure_Å": "Si1 0.00 0.00 3.13; H2 0.34 -1.27 3.85; H3 1.16 0.42 2.31; H4 -0.30 1.04 4.17; Si5 -2.03 -0.31 1.93; H6 -0.96 -0.39 0.28; H7 -2.90 0.80 2.42; Si8 -2.86 -2.36 2.74; H9 -1.94 -2.76 3.84; H10 -4.21 -2.13 3.33; H11 -2.90 -3.44 1.71; Pt(s) -2.24 0.22 -0.62; Cl(l) 3.40 -1.05 1.48; Cl(l) -3.58 3.43 1.11; Cl(l) -0.58 2.69 1.70"}}, "notes": ["The two faces' tops are bound in unlike ways, so their difference includes a change of path.", "In RPBE the reactant lies above the free molecule at this structure, so barriers and rates from that state mean little there."], "notes_on_the_results": {"doubts": ["H*, with the layer, moves an atom of the slab by about 0.88 Å, so it doesn't simply lie on the face as that was cut.", "The top, with the layer, moves an atom of the slab by about 0.78 Å, so it doesn't simply lie on the face as that was cut."]}, "run_times": ["a search for a fragment's layers with the learned potential PET-MAD (120 atoms): 2,849 s on 16 vCPUs (AMD EPYC).", "anneals by molecular dynamics, and relaxations with a learned potential, and not DFT (106 atoms): 111 s on one shared H100.", "relaxations with a learned potential, and not DFT (106 atoms): 1 s on one shared H100.", "rev-vdW-DF2 relaxation of a slab in our DFT code, 5 runs (106 atoms): 118 to 422 s each on 16 vCPUs (AMD EPYC, Intel Xeon).", "rev-vdW-DF2 single point on a slab in our DFT code, with a search for lower electronic states, 4 runs (106 to 117 atoms): 56 to 606 s each on 16 vCPUs (AMD EPYC, Intel Xeon).", "a search for a fragment's poses with the learned potential PET-MAD (107 atoms): 632 s on 16 vCPUs (AMD EPYC).", "a search for a step's saddles with the learned potential PET-MAD, 2 runs (107 to 117 atoms): 1,278 to 1,738 s each on 16 vCPUs (AMD EPYC, Intel Xeon).", "a search for a fragment's poses among spectators with the learned potential PET-MAD (117 atoms): 668 s on 16 vCPUs (AMD EPYC).", "rev-vdW-DF2 search for a saddle and its ends in our DFT code, with the learned potential PET-MAD choosing the steps (117 atoms): 892 s on 16 vCPUs (AMD EPYC).", "r²SCAN+rVV10 single point on a slab in our DFT code, with a search for lower electronic states, 2 runs (106 to 117 atoms): 213 to 271 s each on 16 vCPUs (AMD EPYC).", "optB88-vdW single point on a slab in our DFT code, with a search for lower electronic states, 2 runs (106 to 117 atoms): 74 to 110 s each on 16 vCPUs (AMD EPYC, Intel Xeon).", "RPBE single point on a slab in our DFT code, with a search for lower electronic states, 2 runs (106 to 117 atoms): 31 to 40 s each on 16 vCPUs (AMD EPYC).", "rev-vdW-DF2 force constants of an adsorbate by finite differences in our DFT code, 2 runs (117 atoms): 599 to 803 s each on 16 vCPUs (AMD EPYC)."]}